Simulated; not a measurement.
{"material": "amorphous Al₅₉Li₃₄Si₇ oxide", "family": "silicate glasses and oxynitrides", "design": {"base": "Al", "second": "Si", "second_percent": 7, "third": "Li", "third_percent": 34, "fourth": null, "fourth_percent": 0, "nitrogen": 0}, "nominal_atomic_percent": {"Al": 26.88, "Li": 15.49, "O": 54.44, "Si": 3.19}, "method": "One cell of this glass, which learned potentials quenched from the melt and DFT then relaxed. One cell's values scatter about the glass's. Springs kept the hot anions from pairing. So fast a quench leaves more disorder than a real glass has, and the composition may really crystallise or unmix. VASP then calculated the cells in r²SCAN+rVV10 at one k-point, without spin. A cell counts as relaxed if no force is over 0.15 eV/Å. A learned potential proposes how the ions follow a strain or a field, and directions in which it slides are pinned. That can leave one cell's modulus a fifth too high. The moduli are Voigt's averages, an upper bound. Neighbours are counted within 1.32 times the cation's usual distance to its three nearest anions, and their means are over the cations. The mean bond length averages each kind of bond's median. The formation energy is from the elements' crystals and molecules, whose runs had their own cutoff and k-meshes, with no correction. The electrons' responses are plain r²SCAN's. The spectrum is of independent electrons on a finer mesh, with the empty bands raised by HSE06's shift. Tauc's line is fitted where α is 30,000 to 200,000 per cm, and no gap is given where it ends well below the cells' lowest transitions. The index is at 633 nm, from ε∞ in a finite field, with that spectrum's dispersion.", "check_against_measurements": {"summary": "Against measurements on dense films and bulk glasses of oxides and oxynitrides, this method's mean error, and its root-mean-square error in a change, were: density 1% low and 5% (45 cases); Young's modulus 18% low and 21% (29 cases); index 1% high and 3% (34 cases); dielectric constant κ 3% low and 37% (76 cases); Tauc gap 13% low and 23% (31 cases, and 1 with no value). Over amorphous materials of all sorts, they were 1% high and 2% for 50 bond lengths, and 1% high and 13% for 53 coordination numbers. No formation energy or thermal conductivity was compared.", "properties": {"density": {"bar": "met", "least_change_taken_as_resolved": "12%"}, "Young's modulus": {"bar": "missed, with an error in a change of 21% (23% among films), against a bar of 11% and 64% for predicting no change", "least_change_taken_as_resolved": "26%"}, "refractive index": {"bar": "missed, with an error in a change of 4.1% among films, against a bar of 3.5% and 19% for predicting no change", "least_change_taken_as_resolved": "7%"}, "dielectric constant κ": {"bar": "missed, with an error in a change of 37% (45% among films), against a bar of 15% and 90% for predicting no change", "least_change_taken_as_resolved": "45%"}, "Tauc gap": {"bar": "missed, with an error in a change of 23%, against a bar of 9% and 39% for predicting no change", "least_change_taken_as_resolved": "26%"}, "mean bond length": {"bar": "missed, with an error in a change of 2.7% among films, against a bar of 2% and 22% for predicting no change", "least_change_taken_as_resolved": "4%"}, "mean coordination number": {"bar": "missed, with an error in a change of 13% (15% among films), against a bar of 10% and 69% for predicting no change", "least_change_taken_as_resolved": "17%"}}}, "atoms_in_the_cell": {"Al": 26, "Li": 16, "O": 55, "Si": 4}, "density_g_per_cm3": 2.708, "youngs_modulus_gpa": 111.571, "mean_coordination": 4.196, "mean_bond_length_angstrom": 1.844, "formation_energy_ev_per_atom": -2.992, "bulk_modulus_gpa": 76.236, "shear_modulus_gpa": 44.412, "failures": [], "structure_from_the_learned_potential": {"cubic_cell_side_angstrom": 10.35, "positions_angstrom": {"Al": [[5.505, 5.976, 2.25], [8.195, 5.857, 0.591], [5.023, 2.494, 2.279], [1.678, 2.226, 8.088], [3.132, 8.661, 4.305], [9.151, 1.51, 4.329], [2.454, 7.285, 8.793], [2.675, 0.463, 2.667], [2.442, 3.66, 2.672], [4.431, 8.136, 6.71], [10.009, 4.382, 2.707], [7.439, 3.627, 2.856], [7.4, 1.678, 6.93], [1.81, 1.395, 5.142], [8.977, 8.054, 9.2], [4.705, 10.102, 9.348], [3.32, 5.474, 5.21], [0.315, 7.681, 6.701], [5.615, 3.228, 5.307], [6.525, 5.776, 5.33], [6.028, 8.284, 4.573], [7.176, 1.077, 0.557], [3.54, 7.946, 1.074], [6.551, 8.338, 0.413], [8.335, 9.371, 2.639], [3.002, 1.657, 0.378]], "Li": [[6.286, 0.738, 4.096], [6.954, 9.277, 7.712], [4.976, 2.513, 8.55], [5.955, 6.779, 8.324], [4.564, 4.567, 0.245], [0.255, 9.795, 4.378], [1.423, 9.868, 10.22], [10.213, 1.401, 1.611], [2.055, 10.14, 7.839], [9.273, 3.34, 9.097], [4.43, 0.71, 6.434], [4.147, 5.026, 7.674], [1.793, 4.305, 10.297], [7.956, 7.169, 6.717], [9.01, 4.92, 5.901], [0.391, 7.627, 1.084]], "O": [[3.083, 0.307, 9.479], [8.196, 6.621, 4.923], [0.489, 1.004, 8.55], [4.161, 0.939, 1.771], [1.747, 5.673, 8.893], [4.881, 8.787, 0.211], [1.696, 8.314, 7.569], [5.842, 4.265, 2.193], [0.525, 3.569, 7.906], [7.686, 1.4, 5.241], [4.619, 9.286, 5.056], [4.934, 4.869, 5.752], [2.499, 4.718, 6.578], [0.127, 8.039, 4.989], [7.987, 4.806, 9.58], [7.432, 9.703, 1.123], [4.138, 6.327, 1.249], [9.721, 9.508, 9.834], [9.421, 0.308, 3.045], [9.216, 8.134, 7.504], [2.714, 2.829, 9.369], [10.342, 5.663, 3.81], [9.144, 2.996, 3.395], [2.153, 10.138, 4.35], [6.791, 6.791, 1.218], [5.863, 1.04, 9.735], [5.539, 4.326, 8.805], [7.185, 8.048, 9.168], [5.718, 6.699, 3.839], [6.113, 7.573, 6.218], [7.223, 5.488, 7.094], [5.029, 2.245, 4.026], [5.668, 2.15, 6.742], [6.832, 2.045, 2.002], [0.127, 1.259, 5.381], [3.237, 7.269, 5.405], [2.247, 2.138, 3.599], [7.921, 3.116, 7.764], [7.047, 4.14, 4.609], [0.99, 3.969, 1.71], [0.143, 5.909, 6.757], [1.625, 0.844, 1.28], [4.069, 7.023, 8.083], [9.281, 7.873, 2.701], [8.488, 4.802, 1.93], [2.994, 4.939, 3.647], [4.917, 9.591, 7.675], [8.791, 1.571, 10.239], [3.127, 8.799, 2.558], [9.461, 6.886, 0.03], [8.18, 0.424, 7.938], [7.055, 9.351, 3.786], [2.558, 1.473, 6.724], [2.141, 7.989, 0.033], [3.593, 3.24, 1.367]], "Si": [[9.537, 7.03, 4.081], [9.377, 0.547, 9.062], [1.21, 4.976, 7.517], [7.081, 4.402, 8.306]]}}, "structure_relaxed_by_dft": {"cubic_cell_side_angstrom": 10.343, "positions_angstrom": {"Al": [[5.49, 5.969, 2.247], [8.182, 5.851, 0.593], [5.021, 2.49, 2.283], [1.684, 2.225, 8.088], [3.119, 8.654, 4.307], [9.143, 1.51, 4.33], [2.463, 7.284, 8.787], [2.673, 0.463, 2.673], [2.444, 3.66, 2.667], [4.423, 8.13, 6.707], [9.999, 4.372, 2.7], [7.431, 3.625, 2.86], [7.401, 1.679, 6.925], [1.812, 1.404, 5.141], [8.975, 8.048, 9.188], [4.703, 10.102, 9.346], [3.321, 5.472, 5.201], [0.323, 7.676, 6.692], [5.612, 3.232, 5.314], [6.522, 5.778, 5.322], [6.017, 8.284, 4.567], [7.172, 1.073, 0.564], [3.533, 7.946, 1.071], [6.543, 8.329, 0.409], [8.332, 9.362, 2.633], [3.0, 1.655, 0.382]], "Li": [[6.279, 0.738, 4.08], [6.946, 9.272, 7.691], [4.957, 2.503, 8.554], [5.964, 6.769, 8.292], [4.563, 4.566, 0.226], [0.249, 9.797, 4.399], [1.412, 9.869, 10.213], [10.2, 1.417, 1.616], [2.066, 10.134, 7.832], [9.27, 3.338, 9.113], [4.431, 0.701, 6.412], [4.137, 5.016, 7.669], [1.803, 4.316, 10.302], [7.96, 7.177, 6.704], [8.958, 4.87, 5.968], [0.391, 7.627, 1.082]], "O": [[3.083, 0.316, 9.475], [8.194, 6.621, 4.917], [0.501, 1.0, 8.557], [4.16, 0.938, 1.778], [1.756, 5.672, 8.882], [4.876, 8.787, 0.215], [1.71, 8.307, 7.554], [5.836, 4.259, 2.19], [0.525, 3.562, 7.904], [7.677, 1.391, 5.237], [4.608, 9.281, 5.06], [4.932, 4.873, 5.755], [2.488, 4.709, 6.558], [0.144, 8.027, 4.979], [7.973, 4.787, 9.586], [7.43, 9.693, 1.116], [4.127, 6.324, 1.238], [9.719, 9.498, 9.833], [9.415, 0.303, 3.053], [9.222, 8.151, 7.492], [2.718, 2.836, 9.369], [0.007, 5.657, 3.789], [9.135, 2.988, 3.389], [2.154, 10.14, 4.357], [6.778, 6.785, 1.218], [5.859, 1.047, 9.734], [5.534, 4.316, 8.791], [7.182, 8.046, 9.157], [5.713, 6.696, 3.833], [6.104, 7.562, 6.209], [7.223, 5.49, 7.088], [5.023, 2.252, 4.031], [5.672, 2.152, 6.745], [6.829, 2.042, 2.007], [0.128, 1.271, 5.384], [3.236, 7.26, 5.402], [2.247, 2.144, 3.598], [7.934, 3.123, 7.739], [7.04, 4.142, 4.608], [0.99, 3.956, 1.703], [0.131, 5.906, 6.761], [1.623, 0.845, 1.286], [4.072, 7.011, 8.075], [9.278, 7.865, 2.691], [8.478, 4.795, 1.93], [3.01, 4.939, 3.633], [4.908, 9.582, 7.672], [8.787, 1.57, 10.241], [3.113, 8.794, 2.558], [9.449, 6.871, 0.018], [8.18, 0.43, 7.937], [7.046, 9.344, 3.774], [2.562, 1.476, 6.724], [2.135, 7.992, 0.029], [3.594, 3.235, 1.367]], "Si": [[9.54, 7.019, 4.074], [9.378, 0.547, 9.062], [1.207, 4.972, 7.51], [7.08, 4.397, 8.299]]}}, "run_times": ["melt and quench on the learned potential PET-MAD-S 1.6 (with VASP's single points, to correct its pressure), 6 runs (98 to 101 atoms): 4,199 to 7,770 s each on 4 vCPUs (AMD EPYC).", "r²SCAN+rVV10 relaxation in VASP, 6 runs (98 to 101 atoms): 172 to 438 s each on 16 vCPUs (AMD EPYC, Intel Xeon).", "r²SCAN response to a field in VASP, 4 runs (98 to 99 atoms): 347 to 918 s each on 16 vCPUs (AMD EPYC, Intel Xeon).", "r²SCAN+rVV10 force constants in VASP, 4 runs (98 to 99 atoms): 455 to 827 s each on 16 vCPUs (AMD EPYC).", "r²SCAN+rVV10 elastic constants in VASP, 6 runs (98 to 101 atoms): 739 to 872 s each on 16 vCPUs (AMD EPYC, Intel Xeon).", "HSE06 levels in VASP, 4 runs (98 to 99 atoms): 92 to 183 s each on 16 vCPUs (AMD EPYC, Intel Xeon).", "r²SCAN optical spectrum in VASP, 4 runs (98 to 99 atoms): 308 to 468 s each on 16 vCPUs (AMD EPYC, Intel Xeon)."]}